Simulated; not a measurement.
{"title": "On bare Cu₂O(111), SiCl₄ converts the oxide: one Cu atom leaves with Cl ligands, and the rest of the reagent stays", "sort": "conversion", "process": "A model of a step in thermal atomic layer etching. Materials and reagents are varied systematically, so this pair needn't be a known or workable etch.", "surface": "bare Cu₂O(111). The reacting atom is one of the top Cu atoms, chosen for its low coordination. It starts with 1 O as neighbours.", "notation": "Each energy is that of its equation's right side less the left, so it's negative where energy is released. What isn't in square brackets is a gas.", "series": [{"series": "On oxides, SiCl₄ converts the oxide: a metal atom leaves with Cl ligands, and the rest of the reagent stays", "what_changes": "the surface", "here": "bare Cu₂O(111)"}, {"series": "On bare Cu₂O(111), a reagent converts the oxide: one Cu atom leaves with Cl ligands, and the rest of the reagent stays", "what_changes": "the reagent", "here": "SiCl₄"}, {"series": "On bare Cu₂O(111), MCl₄ converts the oxide: one Cu atom leaves with Cl ligands, and the rest of the reagent stays", "what_changes": "the central atom M", "here": "Si"}], "method": {"slab": "The slab was cut from the bulk crystal, with 4 trilayers, of which the lowest 2 are held. Its back is bare and relaxed. A search with a learned potential then led to a lower form of its top, which DFT confirmed and relaxed. For this record DFT relaxed all but the 48 held atoms of the slab's 96 (Cu₆₄O₃₂), in a periodic cell of 11.96 by 11.96 Å at 120° (1.24 nm²) that is 27.5 Å high.", "dft": "Plane-wave PAW DFT in our DFT code, with a cutoff of 570 eV (around which the plane waves fade out), the Γ point alone, Gaussian smearing of 0.02 eV and a dipole correction. Each gas is one molecule in a box, at the same cutoff. Structures were converged on r²SCAN+rVV10's own forces, to 0.03 eV/Å unless a doubt says otherwise, by our optimiser, in which a learned potential only chooses the next point. Each energy is then a single point with a search for lower electronic states, magnetic ones included. The values in HSE06-D3(BJ), rev-vdW-DF2 and RPBE are such single points on r²SCAN+rVV10's structures, and not those methods' own minima or saddles. RPBE has no dispersion term, so can put a state that dispersion binds, as it does a large adsorbed molecule, far too high.", "search": "Each changed surface was searched with the potential PET-MAD-S 1.6, learned from r²SCAN without spin, with D3(BJ) added, in 864 relaxations from random starts, short hot dynamics, ligands placed anew and hops of anions. Only forms in which every ligand is whole and bonded to some metal atom or the new centre, and no other metal atom has moved by over 1.6 Å, were counted. Those counts include a deeper search, from new starts and with more moves of anions, for the surface with 1 Si in place of its Cu atom, and 3 Cl adsorbed. Molecules' shapes and spins were searched with the learned potential OrbMol-v2. DFT relaxed the lowest one or few of each, and its own lowest is given. A lower form may exist."}, "known_errors": ["This sort of step hasn't been checked against measurements on surfaces.", "A search with twice the effort and another seed led DFT to a form of one of the changed surfaces over 0.1 eV lower in 11 of 46 repeated cases (by up to 1.33 eV). Those repeats were made without any deeper search. On halides, slabs with 1.5 to 2.1 times the atoms changed 12 cases' energies by 0.076 eV on average (2.1% of their mean size), and by at most 0.22. VASP, on the same structures and where it found the same total moments, changed 26 cases' energies by 0.035 eV on average (1.3% of their mean size), and by at most 0.18. A finer k-mesh changed 24 cases' energies by 0.007 eV on average (0.2% of their mean size), and by at most 0.08.", "With two or more ligands on the atom, one search alone can miss a far lower form. ", "Molecules and crystals passed our check of the changes between like cases, against measured or tabulated enthalpies, which include the vibrations that these energies lack. r²SCAN+rVV10's mean errors, with their shares of the enthalpies' mean size, were 0.17 eV (5%) for 19 sublimations of halides, 0.10 eV (9%) for 13 gaseous dimers and adducts, 0.31 eV (33%) for 9 gas reactions that each exchange two to four F for Cl (half of it from InF₃ alone) and 0.33 eV (35%) for 4 reactions that form gaseous acetylacetonates. In the first two groups its values mostly lie above the enthalpies. On r²SCAN+rVV10's structures the four shares were 4, 8, 50 and 52% in HSE06-D3(BJ); 11, 10, 39 and 46% in rev-vdW-DF2; 43, 42, 41 and 53% in RPBE; 4, 5, 35 and 24% in ωB97M-V.", "Energies are electronic ones, extrapolated to no smearing, with no zero-point, thermal or entropy terms and no spin–orbit coupling. They hold for this slab and coverage, and the slab's size wasn't varied for this case.", "These are differences between minima. No barrier was calculated, nor any decomposition of the ligands, and each gas is the one written molecule, though some would condense or form larger ones.", "A conversion counts from the free reagent and the bare surface, so it includes the binding of all that stays. The merely adsorbed reagent may lie far lower, so a negative value doesn't show that the oxide is etched."], "doubts": ["This is the stoichiometric face, whose singly bonded Cu atoms move easily. A face without them may be more stable, and wasn't tried."], "values": [{"quantity": "energy of the conversion", "definition": "[the starting surface] + SiCl₄ → [the surface with 1 Si in place of its Cu atom, and 3 Cl adsorbed] + CuCl", "eV": {"r²SCAN+rVV10": -2.78, "HSE06-D3(BJ)": -3.84, "rev-vdW-DF2": -2.71, "RPBE": -2.41}, "agreement": "The 3 methods with dispersion agree on the sign, and span 1.13 eV, or 41% of r²SCAN+rVV10's value. RPBE, without dispersion, has the same sign as r²SCAN+rVV10."}], "notes": ["In the converted surface, 2 of the surface's own O have changed site. That state's energy includes this, on which the methods can differ much."], "states": {"about": "All of these are r²SCAN+rVV10's, unless a key names another method. An atom's number is its place in the cell, and a bonded neighbour is any atom within about 1.3 times the sum of the covalent radii. A slab's gap and edges are those of the whole thin slab at its k-points, surface states and underside included, so they aren't the material's own. Where a molecule has no bound empty level, its LUMO is a state of its box. The dipole is the whole cell's, and is positive where its positive end is on top. Numbers differ from state to state. Positions are those of the reacting atom, its ligands and their bonded neighbours, or of the atoms around a vacancy, with the vacuum along +z.", "each": [{"state": "the starting surface", "formula": "Cu₆₄O₃₂", "bonded_neighbours_Å": {"Cu80": "O72 1.89, Cu81 2.40, Cu87 2.43, Cu61 2.48, Cu90 2.52"}, "bonds_that_tie_it_to_the_surface_Å": {"Cu80": [1.89]}, "bader_charges_e": {"Cu80": 0.33}, "gap_eV": {"r²SCAN+rVV10": 0.86, "HSE06-D3(BJ)": 2.01}, "band_edges_from_the_vacuum_eV": {"r²SCAN+rVV10": {"highest_filled": -5.03, "lowest_empty": -4.17}, "HSE06-D3(BJ)": {"highest_filled": -5.62, "lowest_empty": -3.61}}, "dipole_e_Å": 0.13, "positions_Å": "Cu61 1.25 4.76 11.30; O72 2.68 5.70 12.08; Cu80 2.26 4.59 13.55; Cu81 1.13 2.50 13.93; Cu87 3.98 2.90 13.88; Cu90 -0.21 4.98 13.88"}, {"state": "SiCl₄", "formula": "SiCl₄", "bonded_neighbours_Å": {"Si1": "Cl3 2.02, Cl2 2.02, Cl5 2.02, Cl4 2.02"}, "bader_charges_e": {"Si1": 3.03, "Cl5": -0.76}}, {"state": "the surface with 1 Si in place of its Cu atom, and 3 Cl adsorbed", "formula": "Cu₆₃SiO₃₂Cl₃", "other_starts_relaxed_by_dft_lie_higher_by_eV": [0.0, 2.46, 2.53, 2.75, 2.75], "bonded_neighbours_Å": {"Si96": "O76 1.62, O95 1.63, O74 1.64, O72 1.69"}, "bonds_that_tie_it_to_the_surface_Å": {"Si96": [1.62, 1.63, 1.64, 1.69]}, "ligands'_bonds_to_metal_atoms_Å": ["Cl: Cl97–Cu79 2.14, Cl97–Cu87 2.12", "Cl: Cl98–Cu78 2.14, Cl98–Cu89 2.14", "Cl: Cl99–Cu77 2.17, Cl99–Cu90 2.16"], "bader_charges_e": {"Si96": 3.31, "Cl97": -0.52, "Cl98": -0.51, "Cl99": -0.53, "sum over the ligands": -1.56}, "gap_eV": {"r²SCAN+rVV10": 0.35, "HSE06-D3(BJ)": 1.1}, "band_edges_from_the_vacuum_eV": {"r²SCAN+rVV10": {"highest_filled": -5.26, "lowest_empty": -4.9}, "HSE06-D3(BJ)": {"highest_filled": -5.93, "lowest_empty": -4.83}}, "dipole_e_Å": -0.14, "positions_Å": "O72 2.45 5.70 12.41; O74 0.16 6.85 13.43; O76 1.24 4.76 14.59; Cu77 5.82 10.90 13.84; Cu78 -2.98 5.01 13.84; Cu79 0.19 10.73 13.81; Cu87 1.81 8.95 14.92; Cu89 -0.58 4.58 14.94; Cu90 3.49 11.11 14.65; O95 2.50 7.25 14.56; Si96 1.58 6.14 13.80; Cl97 0.88 10.62 15.83; Cl98 -2.50 4.67 15.89; Cl99 5.14 10.37 15.83"}, {"state": "CuCl", "formula": "CuCl", "bonded_neighbours_Å": {"Cu1": "Cl2 2.02"}, "bader_charges_e": {"Cu1": 0.53, "Cl2": -0.53}, "homo_lumo_gap_eV": {"r²SCAN+rVV10": 2.47, "HSE06-D3(BJ)": 3.8}, "positions_Å": "Cu1 7.72 8.76 8.61; Cl2 8.28 7.24 7.40"}]}, "run_times": ["r²SCAN+rVV10 relaxation in our DFT code, with the learned potential PET-MAD choosing the steps, 9 runs (96 to 99 atoms): 60 to 366 s each on 16 vCPUs (AMD EPYC, Intel Xeon).", "r²SCAN+rVV10 single point in our DFT code, with a search for lower electronic states, 9 runs (96 to 99 atoms): 129 to 752 s each on 16 vCPUs (AMD EPYC, Intel Xeon).", "search for low forms with the learned potential PET-MAD and D3(BJ), 4 runs (96 to 99 atoms): 1,914 to 4,194 s each on 16 vCPUs (AMD EPYC, Intel Xeon).", "search for low forms with the learned potential PET-MAD and D3(BJ) (96 atoms): 1,733 s on 32 vCPUs (AMD EPYC).", "rev-vdW-DF2 single point in our DFT code, with a search for lower electronic states, 2 runs (96 to 99 atoms): 81 to 204 s each on 16 vCPUs (AMD EPYC, Intel Xeon).", "RPBE single point in our DFT code, with a search for lower electronic states, 2 runs (96 to 99 atoms): 65 to 80 s each on 16 vCPUs (AMD EPYC).", "HSE06-D3(BJ) single point in our DFT code, with a search for lower electronic states (96 atoms): 25 s on one H200.", "search for a molecule's low forms with the learned potential OrbMol-v2, 2 runs (2 to 5 atoms): 13 to 14 s each on 8 vCPUs (AMD EPYC).", "r²SCAN+rVV10 relaxation of a molecule in our DFT code, with the learned potential OrbMol-v2 choosing the steps, 2 runs (2 to 5 atoms): 15 to 17 s each on 16 vCPUs (AMD EPYC).", "r²SCAN+rVV10 single point of a molecule in our DFT code, with a search for lower electronic states, 2 runs (2 to 5 atoms): 31 to 54 s each on 8 vCPUs (AMD EPYC).", "rev-vdW-DF2 single point of a molecule in our DFT code, with a search for lower electronic states, 2 runs (2 to 5 atoms): 20 to 27 s each on 8 vCPUs (AMD EPYC).", "RPBE single point of a molecule in our DFT code, with a search for lower electronic states, 2 runs (2 to 5 atoms): 10 to 12 s each on 8 vCPUs (AMD EPYC).", "HSE06-D3(BJ) single point of a molecule in our DFT code, with a search for lower electronic states, 2 runs (2 to 5 atoms): 25 to 31 s each on 8 vCPUs (AMD EPYC).", "ωB97M-V single point of a molecule in our DFT code, with a search for lower electronic states, 2 runs (2 to 5 atoms): 79 to 87 s each on 8 vCPUs (AMD EPYC).", "HSE06-D3(BJ) single point in our DFT code, with a search for lower electronic states (99 atoms): 1,752 s on 16 vCPUs (Intel Xeon)."]}